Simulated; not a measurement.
{"formula": "La3RhIn3Si2", "space_group": "P-62m", "property": "electric field gradients and quadrupole couplings", "method": {"name": "r²SCAN", "program": "dft", "known_error": "In our tests on 74 crystals, 83 quadrupole couplings of various elements lay typically 10% from the measured ones, and within 25% four times in five, though small ones can be far off."}, "notes": ["The gradients are for atoms at rest. Vzz is the tensor's principal value of largest size. A coupling is the size of eQVzz/h, for the isotope's tabulated quadrupole moment Q (Stone, IAEA, INDC(NDS)-0833, 2021).", "Spin–orbit coupling is left out, which can move the gradients at and beside In. In our tests it moved some heavy elements' by next to nothing, and Bi's in Bi₂Se₃ by over half."], "caution": "Some of these results are doubtful; see the notes after them.", "values": {"sites": {"La": {"Vzz_1e21_V_per_m2": -3.14, "asymmetry": 0.45, "isotope": "139La", "quadrupole_coupling_size_MHz": 15.6, "highest_NQR_line_MHz": 3.28}, "Rh": {"Vzz_1e21_V_per_m2": 4.97, "asymmetry": 0.0}, "In": {"Vzz_1e21_V_per_m2": -14.9, "asymmetry": 0.17, "Vzz_axis": "along c", "isotope": "115In", "quadrupole_coupling_size_MHz": 278, "highest_NQR_line_MHz": 46.2}, "Si": {"Vzz_1e21_V_per_m2": -4.82, "asymmetry": 0.0}}}, "structure": {"cell": {"a": 7.467, "c": 4.507}, "sites": [["La", "3f", 0.4063, 0, 0], ["Rh", "1a", 0, 0, 0], ["In", "3g", 0.7613, 0, 0.5], ["Si", "2d", "1/3", "2/3", 0.5]], "relaxed_in": "r²SCAN", "starting_structure": "a calculated one from the Alexandria database"}, "ground_state": {"method": "r²SCAN", "program": "dft", "energy_above_hull_meV_per_atom": 78, "magnetic_order": "none"}, "notes_on_the_results": {"notes": ["By Löwdin's projections, In's p orbital along the axis of Vzz holds 0.86 electrons, and the two across it 0.63 each on average. These counts move charge from anions to cations, so they compare only between sites with like neighbours, and to about 0.03 electron. In our tests such counts followed large changes of a gradient, but not always those of about 10%.", "At La, Rh and Si, a coarser mesh of k-points may change the gradient by up to a quarter, or by 0.04 × 10²¹ V/m² where it is small."]}, "run_times": {"this_property": ["r²SCAN single point with electric field gradients (9 atoms, 2,178 k-points): 14 s on 16 vCPUs (AMD EPYC).", "r²SCAN single point with electric field gradients (9 atoms, 1,134 k-points): 36 s on 4 vCPUs (AMD EPYC).", "r²SCAN single point (9 atoms, 539 k-points): 22 s on 4 vCPUs (AMD EPYC).", "Together these used 7.6 vCPU-minutes."]}}